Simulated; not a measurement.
{"formula": "Na4MoO2N2", "space_group": "P-1", "property": "surface energy and band edges", "of": {"face": "(3 1 -1)", "termination": "NaO (out of Na2ON), with Na (out of Na2ON) at 1.27 Å, half a plane of Na4Mo2O2N2 at 1.44 Å, NaON (out of Na2ON) at 1.71 Å, NaN (out of Na2ON) at 2.96 Å and Na4Mo2O2N2 at 3.19 Å beneath it as cut"}, "method": {"name": "r²SCAN on a slab", "program": "dft"}, "notes": ["The cut isn't flat, but goes round some atoms.", "The cut breaks 10.1 Na–N (2.40 to 2.50 Å) and 10.1 Na–O (2.30 to 2.39 Å) bonds per nm², for the two new faces together.", "The slab is bare and stoichiometric. A learned potential (PET-OMat) chose its cut and starting positions, from which r²SCAN relaxed it, with its middle held.", "The remaining notes are on the crystal's structure and ground state.", "The gap in r²SCAN is typically 20 to 30% too narrow, by our tests."], "caution": "Some of these results are doubtful; see the notes after them.", "structure": {"cell": {"a": 5.844, "b": 5.868, "c": 8.808, "alpha": 82.9, "beta": 71.77, "gamma": 68.94}, "sites": [["Na", "2i", 0.0205, 0.2612, 0.4422], ["Na", "2i", 0.1102, 0.7226, 0.1832], ["Na", "2i", 0.2591, 0.2384, 0.0165], ["Na", "2i", 0.445, 0.2418, 0.5988], ["Mo", "2i", 0.3413, 0.7199, 0.7626], ["O", "2i", 0.1407, 0.5162, 0.8141], ["O", "2i", 0.3477, 0.8434, 0.9468], ["N", "2i", 0.2054, 0.9622, 0.6376], ["N", "2i", 0.3446, 0.4559, 0.3535]], "relaxed_in": "r²SCAN", "starting_structure": "a calculated one from the Materials Project", "slab": {"atoms": 180, "thickness_A": 17.0, "surface_cell": {"a": 11.17, "b": 14.38, "gamma": 79.0}}}, "values": {"surface_energy_J_per_m2": null, "ionisation_energy_eV": null, "electron_affinity_eV": null}, "ground_state": {"method": "r²SCAN", "program": "dft", "energy_above_hull_meV_per_atom": 0, "magnetic_order": "none"}, "notes_on_the_results": {"notes": ["More than 3.5 Å below the face, neighbouring atoms move 0.5 Å against each other as the slab relaxes, so it may no longer be a piece of this crystal. So its figures are unreliable, and none is given as a value."], "on_the_method": {"known_error": "None applies, since it gives no value."}}, "run_times": {"this_property": ["The learned potential PET-OMat, first guess at the structure, which DFT may not use (18 atoms): 14 s on 4 vCPUs (Intel Xeon).", "The learned potential PET-OMat, screening and relaxations of candidate slabs, 3 runs (at most 128 atoms): from 3.4 min (1 face) to 9.7 min (18 faces) on 16 vCPUs, summing to 17 min.", "r²SCAN relaxation in a fixed cell, 6 runs (cell with vacuum): from 22 s (54 atoms, 6 k-points, 6 steps) to 3.3 min (180 atoms, 4 k-points, 7 steps) on 16 vCPUs (AMD EPYC), summing to 9.3 min.", "r²SCAN single point, 10 runs: from 6 s (18 atoms, 72 k-points) to 1.9 min (198 atoms, 6 k-points, cell with vacuum) on 16 vCPUs, summing to 7.3 min.", "r²SCAN single point (18 atoms, 60 k-points): 19 s on 4 vCPUs (AMD EPYC).", "r²SCAN single point with band energies, 3 runs (cell with vacuum): from 72 s (90 atoms, 12 k-points, bands at 22 k-points) to 4.4 min (198 atoms, 6 k-points, bands at 14 k-points) on 16 vCPUs (AMD EPYC), summing to 9.1 min.", "r²SCAN single point with band energies, 2 runs (18 atoms, bands at 1 k-point): 6 s (32 k-points) and 7 s (40 k-points) on 4 vCPUs (AMD EPYC).", "HSE06 single point with band energies (18 atoms, 40 k-points, bands at 1 k-point): 17 s on 16 vCPUs (AMD EPYC).", "HSE06 single point, 2 runs (cell with vacuum): 79 s (54 atoms, 6 k-points) and 4.6 min (126 atoms, 2 k-points) on 16 vCPUs (AMD EPYC).", "Together these used 13 vCPU-hours.", "These runs were for 3 cuts of its faces together."]}}